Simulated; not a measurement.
{"fragment": "SiH2OH", "formula": "SiH3O", "face": "Mo(110)", "about": "Part of a network of reactions for the thermal atomic layer deposition of Mo on itself. The slab was cut from the crystal at rev-vdW-DF2's lattice (a = 3.149 Å), and is 6.7 Å thick, with its lowest 50% of atoms held. In rev-vdW-DF2's tests of this slab with Cl, CO and an adatom, a finer k-mesh than the energies' moved an energy of adsorption by up to 0.03 eV (1.5%), a wider cell (where the site was the same) by 0.02 eV (0.8%), and more held layers by 0.02 eV (0.9%), where the percentages are of those energies' mean size. ", "method": "Plane-wave PAW DFT. rev-vdW-DF2 made the structures and vibrations, from starts that learned potentials proposed, and r²SCAN+rVV10, optB88-vdW and RPBE are single points on those structures. optB88-vdW is close kin to rev-vdW-DF2, so their agreement shows little, and RPBE has no dispersion, so it binds large fragments too weakly. A star marks what is adsorbed. Each fragment is alone in its cell on a clean face, where a film that grows is crowded and rough. Energies are electronic, with no zero-point energy unless they say so. The slab is Mo64, with its lowest 32 atoms held, in a cell of 1.12 nm² by 25 Å, with a dipole correction. Its k-mesh is 2×2 shifted for structures and 3×3 for energies, which are extrapolated from a Gaussian smearing of 0.2 eV. Each energy had a search for lower electronic states. rev-vdW-DF2's also tested for a magnet, and the other methods have spin only where it found one. Free molecules and solids were relaxed in rev-vdW-DF2 too, in cells and meshes of their own, and each method has one cutoff for them and the slab. Atoms count as bonded within 1.22 times the sum of their covalent radii plus 0.1 Å, and hollows of different stacking aren't told apart. Wavenumbers are with the slab held still, so by the reduced mass the stretch of a bond to one of its atoms is too low, by up to about half where that atom is much the lighter.", "search": "The learned potential PET-MAD relaxed 40 starts, which were made by docking it at random sites. It then tried 16 changes to the lowest. Another learned potential relaxed 96 more starts. DFT relaxed 5 of the proposed structures.", "known_errors": ["Against 9 binding energies of H, O and small molecules on Ru, Rh and Ir, derived from measurements, the mean absolute error was 0.33 eV (29% of the mean size) in rev-vdW-DF2, 0.49 (43%) in r²SCAN+rVV10, 0.33 (29%) in optB88-vdW and 0.29 (25%) in RPBE. In rev-vdW-DF2, all of them were too strong. RPBE's error is mostly that of NH₃ and two alkanes, which it binds too weakly or not at all. In rev-vdW-DF2, 7 differences between them of over 0.2 eV (0.61 on average) were 25% off, and 100% had the right sign. So rev-vdW-DF2 missed our pass mark (0.2 eV and 25%, with differences under 50% off and 85% right in sign). Trends between faces are barely tested. No measured case had a halogen, a precursor or a large ligand, or was on Mo or a compound.", "A random 75 early fragments were searched again, about three times as hard and from another seed. In rev-vdW-DF2 that found a state over 0.1 eV lower (3% of a mean formation energy) in 6 of them, by at most 0.8 eV. The larger ones among them had had about 50 to 65 starts on PET-MAD, where later ones have 112."], "first_starts_that_became_something_else_on_PET-MAD": {"SiOH* + 2 H*": 11, "SiHOH* + H*": 8}, "formation_energy_eV": {"reaction": "H2O(g) + SiH4(g) → SiH2OH* + 1.5 H2(g)", "rev-vdW-DF2": -2.87, "r²SCAN+rVV10": -3.18, "optB88-vdW": -2.76, "RPBE": -2.18, "range": "1.00 eV, 36% of their mean size (0.42 eV without RPBE)", "signs": "agree"}, "in_rev-vdW-DF2": {"bonded": "Si to 3 Mo; H to 1 Mo (×2)", "bonds_to_the_slab_Å": {"Si3–Mo(s)": [2.51, 2.52, 2.56], "H4–Mo(s)": [1.85], "H5–Mo(s)": [1.82]}, "own_bonds_Å": {"O1–H2": 0.97, "O1–Si3": 1.65, "Si3–H4": 1.69, "Si3–H5": 1.77}, "bader_charge_e": -0.49, "bader_charges_e": {"O1": -1.38, "H2": 0.58, "Si3": 1.35, "H4": -0.55, "H5": -0.49}, "work_function_eV": {"clean": 4.84, "with_it": 4.75}, "d_band_centre_of_the_bonded_atoms_when_clean_eV": -0.21, "largest_move_of_a_slab_atom_Å": 0.12, "wavenumbers_cm-1": "102 111 170 202 241 279 423 525 790 858 878 1181 1486 1529 3721", "poses_and_their_eV_above_it_on_the_structures_mesh": [["Si to 3 Mo; H to 1 Mo (×2)", 0.0], ["O to 2 Mo; Si to 3 Mo; H to 1 Mo", 0.16], ["O to 1 Mo; Si to 3 Mo; H to 1 Mo", 0.21], ["O to 1 Mo; Si to 3 Mo; H to 1 Mo", 0.27]], "structure_Å": "O1 0.00 0.00 3.52; H2 -0.54 -0.73 3.87; Si3 0.25 -0.03 1.88; H4 0.93 1.52 1.88; H5 1.81 -0.87 1.90; Mo(s) -1.08 -1.02 0.00; Mo(s) 1.75 -1.06 0.08; Mo(s) 0.77 1.62 0.04"}, "doubts": ["Some of these results are doubtful; see the notes after them."], "notes_on_the_results": {"doubts": ["In DFT 1 of its 5 starts didn't stay whole, and the lowest of those became SiOH* + 2 H*, so this minimum may be a high and short-lived one, whose energy is no guide to how strongly the face binds it."]}, "run_times": ["a search for a fragment's poses with the learned potential PET-MAD (69 atoms): 315 s on 16 vCPUs (AMD EPYC).", "relaxations with a learned potential, and not DFT (69 atoms): 16 s on one shared H100.", "rev-vdW-DF2 relaxation of a slab, 6 runs (64 to 69 atoms): 29 to 207 s each on 16 vCPUs (AMD EPYC).", "rev-vdW-DF2 single point on a slab, with a search for lower electronic states, 3 runs (64 to 69 atoms): 20 to 446 s each on 16 vCPUs (AMD EPYC).", "r²SCAN+rVV10 single point on a slab, with a search for lower electronic states, 2 runs (64 to 69 atoms): 166 to 198 s each on 16 vCPUs (AMD EPYC).", "optB88-vdW single point on a slab, with a search for lower electronic states, 2 runs (64 to 69 atoms): 41 to 74 s each on 16 vCPUs (AMD EPYC).", "RPBE single point on a slab, with a search for lower electronic states, 2 runs (64 to 69 atoms): 45 to 66 s each on 16 vCPUs (AMD EPYC).", "rev-vdW-DF2 force constants of an adsorbate by finite differences in the DFT code (69 atoms): 644 s on 16 vCPUs (AMD EPYC)."]}